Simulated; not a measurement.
{"formula": "SrAg2P4O12", "space_group": "P4/nbm", "property": "lattice thermal conductivity", "of": {"temperature_K": 600}, "method": {"name": "the phonons' Boltzmann equation with three-phonon, four-phonon and isotope scattering, and wave-like tunnelling between branches, on forces from r²SCAN", "program": "The DFT code, phono3py 4.13 and FourPhonon 1.3, with our own scripts for the force constants", "known_error": "In our test of r²SCAN near 300 K on 7 crystals with such strongly damped phonons, it was typically a factor of 1.4 from the measured value, and mostly too low."}, "notes": ["The crystal is taken as perfectly ordered, and any mixing of its elements on one kind of site, as in a solid solution, would usually lower the conductivity, and greatly if their masses differ widely.", "The conductivity is a mean over directions, for the perfect lattice as it is at 0 K, whether or not that survives to this temperature.", "The force constants were fitted to the forces in 38 randomly displaced supercells, with Born charges found by perturbation theory with r²SCAN.", "The strongest bonds set the cubic forces' share, which says little of a loosely held atom.", "The carriers' medians are weighted by the heat that each mode carries, and that of the free path needn't be the product of the other two. These medians follow whichever modes still carry the heat, so more scattering can raise them.", "Branches are counted from the lowest at each wavevector.", "The phonons' mesh has 175 wavevectors, and a listed mode's share of the heat is that of all its equivalent wavevectors together. The modes nearest Γ also stand for the longer waves that the mesh misses, so their shares, and those of the lowest frequencies, depend on the mesh. The four-phonon rates are sampled at random, so the lifetime and share of a mode that is scattered mostly that way can be far off.", "Tunnelling between branches is in the conductivity, and is left out of the shares of the heat and of the medians.", "An element's sites are numbered in the order in which the structure lists them.", "Wavevectors q are in the reciprocal axes of the conventional cell.", "The remaining notes are on the crystal's structure and ground state.", "r²SCAN puts Cu's and Ag's filled d levels too high, so such a compound's gap is typically 0.8 to 1.5 eV too narrow, and can close."], "caution": "Some of these results are doubtful; see the notes after them.", "values": {"conductivity_W_per_m_K": 1.1, "conductivity_by_axis_W_per_m_K": {"a": 1.1, "b": 1.1, "c": 1.0}, "isotopically_pure_conductivity_W_per_m_K": 1.1, "conductivity_in_100_nm_grains_W_per_m_K": 1.0, "conductivity_by_axis_within_one_100_nm_grain_W_per_m_K": {"a": 1.0, "b": 1.0, "c": 1.0}, "frequency_below_which_heat_is_carried_in_100_nm_grains_cm-1": {"50%": 99, "90%": 774}, "percent_of_heat_by_the_lowest_three_branches_in_100_nm_grains": 24, "lattice_thermal_diffusivity_mm2_per_s": 0.39, "isochoric_heat_capacity_MJ_per_m3_K": 2.7, "heat_carriers": {"median_free_path_nm": 1.7, "median_speed_km_per_s": 1.9, "median_lifetime_ps": 0.96, "percent_of_heat_capacity_that_carries_half_the_heat": 3.0}, "frequency_below_which_heat_is_carried_cm-1": {"50%": 88, "90%": 640}, "percent_of_heat_by_frequency_cm-1": {"0 to 200": 69, "200 to 400": 5, "400 to 600": 16, "600 to 800": 1, "800 to 1000": 3, "1000 to 1200": 2, "over 1200": 4}, "percent_of_heat_by_branch": {"1": 9, "2": 16, "3": 2, "4": 6, "5": 1, "6": 1, "7 to 114": 64}, "modes_that_carry_the_most_heat": [{"branch": 2, "at": "q = (1/5, 0, 0)", "equivalent_wavevectors": 4, "frequency_cm-1": 21, "speed_km_per_s": 3.0, "lifetime_ps": 16, "percent_of_heat": 7.1}, {"branch": 4, "at": "q = (1/5, 0, 0)", "equivalent_wavevectors": 4, "frequency_cm-1": 34, "speed_km_per_s": 4.5, "lifetime_ps": 6.0, "percent_of_heat": 6.0}, {"branch": 2, "at": "q = (1/5, 1/5, 1/7)", "equivalent_wavevectors": 8, "frequency_cm-1": 34, "speed_km_per_s": 2.0, "lifetime_ps": 7.6, "percent_of_heat": 2.9}, {"branch": 1, "at": "q = (1/5, 0, 1/7)", "equivalent_wavevectors": 8, "frequency_cm-1": 28, "speed_km_per_s": 2.1, "lifetime_ps": 5.2, "percent_of_heat": 2.5}, {"branch": 2, "at": "q = (1/5, 0, 1/7)", "equivalent_wavevectors": 8, "frequency_cm-1": 32, "speed_km_per_s": 2.5, "lifetime_ps": 3.0, "percent_of_heat": 2.2}, {"branch": 1, "at": "q = (1/5, 0, 0)", "equivalent_wavevectors": 4, "frequency_cm-1": 17, "speed_km_per_s": 2.5, "lifetime_ps": 6.2, "percent_of_heat": 1.8}, {"branch": 2, "at": "q = (1/5, 1/5, 0)", "equivalent_wavevectors": 4, "frequency_cm-1": 25, "speed_km_per_s": 2.5, "lifetime_ps": 4.1, "percent_of_heat": 1.2}, {"branch": 1, "at": "q = (1/5, 1/5, 0)", "equivalent_wavevectors": 4, "frequency_cm-1": 24, "speed_km_per_s": 2.2, "lifetime_ps": 5.1, "percent_of_heat": 1.2}], "heat_capacity_weighted_anharmonic_linewidth_percent_of_frequency": 6.3, "that_linewidth_without_four_phonon_scattering_percent": 4.1, "cubic_forces_at_classical_thermal_displacements_percent_of_harmonic": 19, "four_phonon_percent_of_heat_carrying_phonons_scattering": 25, "tunnelling_percent_of_conductivity": 44}, "structure": {"origin_choice": 2, "cell": {"a": 9.918, "c": 5.122}, "sites": [["Ag", "4e", 0, 0, 0], ["Sr", "2a", 0.25, 0.25, 0], ["P", "8l", 0.5374, 0.25, 0.5], ["O", "8m", 0.1397, 0.8603, 0.3799], ["O", "16n", 0.0378, 0.1929, 0.2744]], "relaxed_in": "r²SCAN", "starting_structure": "a guess, made by putting other elements into another crystal's structure, and relaxing or resizing it with learned potentials"}, "ground_state": {"method": "r²SCAN", "program": "dft", "energy_above_hull_meV_per_atom": 0, "magnetic_order": "none"}, "notes_on_the_results": {"notes": ["The conductivity would be 24% higher without four-phonon scattering, and unchanged in the relaxation-time approximation.", "Our own correction for the longest sound waves, which phono3py's mesh samples poorly, gives 6% of the conductivity.", "The grains' walls are taken to scatter every phonon. The conductivity in grains includes 0.47 W/(m K) of tunnelling, which was calculated again with the walls' scattering added to the modes' widths. The values by axis within one grain include tunnelling.", "Tunnelling isn't calculated again for the mean values without four-phonon scattering and with one isotope of each element, but is held at 0.47 W/(m K).", "By the fitted force constants, the lowest optical mode at Γ is 22 cm⁻¹, with 67% of its kinetic energy on O (58% on O2) and 23% on P; and the lowest mode of the waves that double the cell, at X, is 37 cm⁻¹, with 51% of its kinetic energy on Ag, 26% on O (19% on O2), 13% on P and 10% on Sr. Under 40 cm⁻¹ the fit can be off by tens of cm⁻¹, and can hide a weak instability. A mode can be low because its atoms are heavy, so these shares needn't show which atom is held most loosely. But a separate calculation by frozen waves gave 7 cm⁻¹ for the lowest optical mode at Γ. So at least one of the two calculations is off there, and the conductivity may be too.", "At 600 K its phonons are strongly damped. Heat then also shifts their frequencies, which is left out, and can change the value by a third or more.", "In its harmonic spectrum, by frozen waves, a mode at Γ or on the zone's boundary is too soft, beside the calculation's noise, to be sure of its frequency or that it's real."]}, "run_times": {"this_property": ["Drawing of randomly displaced supercells: 3 s on 4 vCPUs (AMD EPYC).", "r²SCAN single point, 42 runs: from 13 s (114 atoms, 3 k-points) to 47 s (190 atoms, 4 k-points) on 16 vCPUs, summing to 18 min.", "r²SCAN DFPT permittivity and Born charges with their ground state (38 atoms, 24 k-points, further k-points of its own for the field's response): 27 s on 16 vCPUs (AMD EPYC).", "phono3py and FourPhonon, phonon Boltzmann transport with three-phonon scattering and randomly sampled four-phonon processes, after a fit of force constants to given forces (38 atoms, 175 three-phonon q-points): 4.9 min on 16 vCPUs (AMD EPYC).", "Together these used 6.2 vCPU-hours."]}}